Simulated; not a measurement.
{"formula": "Zr2Co6C", "space_group": "Fm-3m", "property": "magnetocrystalline anisotropy and orbital moments", "method": {"name": "r²SCAN with spin–orbit coupling, by second variation with a local stand-in for r²SCAN's exchange–correlation kernel in the spins' response", "program": "dft", "known_error": "We haven't tested its orbital moments against measurements."}, "notes": ["Orbital moments are means over a site's atoms, within atomic spheres, in second variation, and positive where parallel to the atom's spin.", "The finest k-mesh has 343 points, with 68 empty bands and a smearing of 0.1 eV.", "The remaining notes are on the crystal's structure and ground state.", "r²SCAN puts the magnetic metals Cr, Fe and Co too low in energy beside many of their compounds, so one that has been made can seem unstable, most of all where that element is among its competing phases.", "r²SCAN can give a metal moments that are too large, or that the real one lacks, and can choose the wrong order."], "structure": {"cell": {"a": 7.478}, "sites": [["Zr", "8c", 0.25, 0.25, 0.25], ["Co", "24e", 0.2541, 0, 0], ["C", "4a", 0, 0, 0]], "relaxed_in": "r²SCAN", "starting_structure": "a calculated one, made by putting other elements into a structure from the Materials Project or the Crystallography Open Database and relaxing it with the learned potential PET-OMat"}, "values": {"anisotropy_constant_MJ_per_m3": null, "spin_magnetisation_T": 0.22, "orbital_moments_μB": {"spins along a": {"Zr": -0.003, "Co": 0.012}}}, "ground_state": {"method": "r²SCAN", "program": "dft", "energy_above_hull_meV_per_atom": 175, "magnetic_order": "ferromagnetic"}, "notes_on_the_results": {"notes": ["Spin–orbit coupling is added to the collinear state by second variation. In r²SCAN the spin moments within atomic spheres are Zr −0.17, Co 0.50, C −0.03 μB.", "The crystal and its order are cubic, so to second order in the coupling no direction is favoured. The fourth-order constant that is left isn't calculated. In a metal it is usually some hundredths of a MJ/m³, but can be much more where an atom has a large orbital moment."]}, "run_times": {"this_property": ["r²SCAN single point with force-theorem magnetic anisotropy (9 atoms, 7×7×7 k-mesh, spin-polarised): 33 s on 4 vCPUs (AMD EPYC)."]}}